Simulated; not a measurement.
{"formula": "Pd2PtSn", "space_group": "F-43m", "property": "optical response and colour of a metal", "method": {"name": "r²SCAN", "program": "dft", "known_error": "In our tests on 21 metals, its reflectance near 633 nm missed the measured one by 4 percentage points in the median, but by 19 to 28 in copper, TiN and AuAl₂, and in an earlier test by 38 in VN."}, "notes": ["The spectrum is that of independent particles, without local fields or spin–orbit coupling. The free electrons' damping isn't calculated, but taken as 0.1 eV. The transitions between bands are smeared by 0.1 eV, and their lifetimes, which would smooth peaks and dips, are left out.", "A reflectance is a flat surface's at normal incidence, and the colour is that of its mirror reflection in daylight. They and ε are means over polarisations. The film is free-standing and has that mean ε, and the sunlight is AM1.5G. The sphere is far smaller than the wavelength, and a value for a range is a mean over photon energy.", "The lowest plasmon is taken as the first energy at which ε₁ rises through zero with an ε₂ under 2, or under 5 if that zero is sharp. The strongest peak of energy loss can lie far higher. Over 8 eV ε₁ often grazes zero, so the plasmon can be many eV wide, and another zero could have counted. Its energy hasn't been tested against measurement."], "structure": {"cell": {"a": 6.377}, "sites": [["Pd", "4a", 0, 0, 0], ["Pd", "4c", 0.25, 0.25, 0.25], ["Pt", "4b", 0.5, 0.5, 0.5], ["Sn", "4d", 0.75, 0.75, 0.75]], "relaxed_in": "r²SCAN", "starting_structure": "a calculated one from the Alexandria database"}, "values": {"unscreened_plasma_energy_of_free_electrons_eV": 7.07, "lowest_plasmon_eV": 17.7, "interband_onset_eV": null, "reflectance_percent": {"450 nm": 42, "550 nm": 51, "633 nm": 61, "650 nm": 62}, "permittivity_at_633_nm": {"ε1": -7.1, "ε2": 10}, "interband_ε2": {"0.5 eV": 50, "0.75 eV": 14, "1 eV": 9.7, "1.25 eV": 12, "1.5 eV": 13, "2 eV": 9.6, "3 eV": 8.3, "5 eV": 7.8}, "plasmonic_quality_−ε1/ε2_at_633_nm": 0.68, "colour_CIELAB": {"L*": 78, "a*": 3, "b*": 11, "C*": 11}, "sunlight_absorbed_by_an_opaque_piece_percent": 33, "daylight_through_a_10_nm_film_percent": 40, "absorption_of_a_small_sphere_in_water_um2_per_um3": {"400 to 700 nm": 26, "700 to 1350 nm": 5.2}, "mean_interband_ε2_from_800_to_2500_nm": 15}, "ground_state": {"method": "r²SCAN", "program": "dft", "energy_above_hull_meV_per_atom": 63, "magnetic_order": "none"}, "notes_on_the_results": {"notes": ["The mean ε₁ first rises through zero at 2.94 eV, but with an ε₂ of 8.4 that is too damped to count as a plasmon. The lowest zero that is sharp, or has little loss, is the plasmon at 17.70 eV.", "Up to 8 eV, the mean ε₂ of the transitions between bands has local peaks of 13 at 1.4 eV, 8.6 at 5.1 eV and 7.0 at 6.9 eV. It is already over 1 at 0.3 eV, the lowest energy that is looked at, so no onset is given. A clear window, in which it stays under 1 just above the plasmon, is looked for only where the plasmon lies under 5 eV.", "The absorption of a small sphere of it in water has no strong, clear peak between 0.5 and 5 eV. The sphere's plasmon needs ε₁ near −3.5 and a small ε₂.", "The remaining notes are on the crystal's structure and ground state.", "The crystal lies 63 meV per atom above another structure of this formula, one from Alexandria in space group P4/mmm."]}, "run_times": {"this_property": ["r²SCAN single point with independent-particle optics (4 atoms, 1,024 k-points, 72 bands, k·p interpolation between the k-points): 38 s on 4 vCPUs (Intel Xeon)."]}}